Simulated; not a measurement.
{"formula": "TaV2Pd8", "space_group": "C2/m", "property": "orbital make-up of the electronic states", "method": {"name": "r²SCAN, with Löwdin's projections of the states", "program": "our DFT code", "known_error": "In our tests on 61 crystals, our DFT code and VASP agreed within 0.05 eV on a centre and 1 point on a share nine times in ten, but another choice of orbitals often changes a share by 10 to 60% of itself, and typically moves a centre by 0.1 eV, or by 0.3 for an early metal's d and 0.7 for a metal's p."}, "notes": ["Our DFT code projects the states on free atoms' orbitals, made orthogonal by Löwdin's method, and our own script averages over energy, so counts and shares are approximate.", "A shell's centre is the mean energy of the middle 80% of its filled states, over all its element's atoms, and its marks are the means around their 10% and 90% points. Its count includes its share of the bonds, so a formally empty shell has one too.", "Energies are from the Fermi level, and states are counted down to −12 eV, or −17 for Ta 5d and V 3d. A shell may have gaps between its marks, so its centre is a mean and needn't be a level. Weight in a distant band can pull a mark far out, and the centre too.", "Densities of states are of both spins, and are converged to about 5%, except beside narrow peaks and in dips. Those at the Fermi level are averaged over about 0.1 eV, so beside a steep edge they take in its tail.", "The rest of the states lies in shells that aren't named, such as most elements' outer s, or in no orbital, as between the atoms. Most metals' empty p shells aren't projected on, so their neighbours' counts and shares take in part of that weight.", "These states are calculated without spin–orbit coupling, which would split Ta 5d.", "The remaining notes are on the crystal's structure and ground state.", "r²SCAN can give a metal moments that are too large, or that the real one lacks, and can choose the wrong order."], "caution": "The crystal's structure or ground state is in some doubt; see the notes after the results.", "structure": {"cell": {"a": 14.035, "b": 3.913, "c": 6.221, "beta": 106.73}, "sites": [["Ta", "2a", 0, 0, 0], ["V", "4i", 0.278, 0, 0.3575], ["Pd", "4i", 0.0986, 0, 0.4526], ["Pd", "4i", 0.1813, 0, 0.9165], ["Pd", "4i", 0.3604, 0, 0.8108], ["Pd", "4i", 0.4558, 0, 0.2687]], "relaxed_in": "r²SCAN", "starting_structure": "a calculated one from the Alexandria database"}, "values": {"filled_shells": {"Ta 5d": {"electrons_per_atom": 3.7, "centre_eV": -3.26, "lower_mark_eV": -5.5, "upper_mark_eV": -0.5}, "V 3d": {"electrons_per_atom": 3.7, "centre_eV": -1.75, "lower_mark_eV": -4.6, "upper_mark_eV": -0.2}, "Pd 4d": {"electrons_per_atom": 9.2, "centre_eV": -3.33, "lower_mark_eV": -5.2, "upper_mark_eV": -1.3}}, "states_at_the_fermi_level_per_eV_per_atom": 0.74, "mean_states_per_eV_per_atom_in_ranges_from_the_fermi_level": {"−1.5 to 0 eV": 0.91, "−0.3 to 0 eV": 0.81, "0 to 0.3 eV": 0.71, "0 to 1.5 eV": 0.69}, "shares_at_the_fermi_level_percent": {"V 3d": 41, "Pd 4d": 33, "Ta 5d": 9, "the rest": 17}, "states_at_the_fermi_level_per_eV_per_atom_of_its_element": {"Ta 5d": 0.75, "V 3d": 1.67, "Pd 4d": 0.33}}, "ground_state": {"method": "r²SCAN", "program": "our DFT code", "energy_above_hull_meV_per_atom": 37, "magnetic_order": "antiferromagnetic"}, "notes_on_the_results": {"notes": ["Within 1.5 eV of the Fermi level the density of states, per eV and atom and averaged over about 0.1 eV, is highest (1.31) at the lower end of that range. Within 1.5 eV of the Fermi level it is lowest (0.62) at +0.55 eV.", "The remaining notes are on the crystal's structure and ground state.", "A non-collinear magnetic order, of which none was calculated, is likely to be lower.", "In its magnetic order, a distortion shifts atoms by up to 0.02 Å, which is averaged out in the structure that is given."]}, "run_times": {"this_property": ["Our DFT code, r²SCAN single point with density of states (22 atoms, 6×6×6 k-mesh, 1,100-point k-mesh for the density of states, spin-polarised): 8.7 min on 16 vCPUs (Intel Xeon)."]}}